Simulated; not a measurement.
{"formula": "Ca2AgAu3Sn4", "space_group": "P-4m2", "property": "electric field gradients and quadrupole couplings", "method": {"name": "r²SCAN", "program": "dft", "known_error": "These runs use's own PAW data, which differ from the ground state's."}, "notes": ["The gradients are for atoms at rest. Vzz is the tensor's principal value of largest size. A coupling is the size of eQVzz/h, for the isotope's tabulated quadrupole moment Q (Stone, IAEA, INDC(NDS)-0833, 2021). A site's number counts its element's sites in the structure's order.", "Spin–orbit coupling is left out, which can move the gradients at and beside Au and Sn. In our tests it moved some heavy elements' by next to nothing, and Bi's in Bi₂Se₃ by over half.", "The remaining notes are on the crystal's structure and ground state.", "r²SCAN puts grey tin, the reference for Sn, about 0.1 eV per atom too far below white tin, the metal (against the real difference in Mehl et al., arXiv:2010.07168). So a metal's formation energy can be about 0.1 eV too high for each Sn atom, as our fit to measured intermetallics also finds, with a wide scatter. That changes its energy above the hull only where elemental Sn is a competing phase."], "caution": "Some of these results are doubtful; see the notes after them.", "structure": {"cell": {"a": 4.553, "c": 11.668}, "sites": [["Ca", "2g", 0, 0.5, 0.236], ["Ag", "1a", 0, 0, 0], ["Au", "1b", 0.5, 0.5, 0], ["Au", "2g", 0, 0.5, 0.641], ["Sn", "1c", 0.5, 0.5, 0.5], ["Sn", "1d", 0, 0, 0.5], ["Sn", "2g", 0, 0.5, 0.8665]], "relaxed_in": "r²SCAN", "starting_structure": "a calculated one from the Alexandria database"}, "values": {"sites": {"Ca": {"Vzz_1e21_V_per_m2": 1.02, "asymmetry": 0.09, "isotope": "43Ca", "quadrupole_coupling_size_MHz": 1.01, "highest_NQR_line_MHz": 0.216}, "Ag": {"Vzz_1e21_V_per_m2": -2.1, "asymmetry": 0.0}, "Au1": {"Vzz_1e21_V_per_m2": -5.32, "asymmetry": 0.0, "Vzz_axis": "along c", "isotope": "197Au", "quadrupole_coupling_size_MHz": 70.4, "highest_NQR_line_MHz": 35.2}, "Au2": {"Vzz_1e21_V_per_m2": -9.54, "asymmetry": 0.07, "Vzz_axis": "along c (towards a neighbouring Sn)", "isotope": "197Au", "quadrupole_coupling_size_MHz": 126, "highest_NQR_line_MHz": 63.2}, "Sn1": {"Vzz_1e21_V_per_m2": -8.78, "asymmetry": 0.0}, "Sn2": {"Vzz_1e21_V_per_m2": -8.98, "asymmetry": 0.0}, "Sn3": {"Vzz_1e21_V_per_m2": 1.74, "asymmetry": 0.51}}}, "ground_state": {"method": "r²SCAN", "program": "dft", "energy_above_hull_meV_per_atom": 53, "magnetic_order": "none"}, "notes_on_the_results": {"notes": ["At Au1, a coarser mesh of k-points changes the gradient by 11%.", "At Au2, a coarser mesh of k-points changes the gradient by 7%.", "By Löwdin's projections in the DFT code, Au1's d orbitals hold 9.66 electrons, and dxy + dx²−y² − (dxz + dyz)/2 − dz² is +0.02, with z along the axis of Vzz; Au2's d orbitals hold 9.63 electrons, and dxy + dx²−y² − (dxz + dyz)/2 − dz² is +0.02, with z along the axis of Vzz. These counts move charge from anions to cations, so they compare only between sites with like neighbours, and to about 0.03 electron. A positive imbalance makes Vzz more positive, but uneven p orbitals, which aren't counted, often outweigh it.", "The gradient at Au1 and Au2 is less sure than the known error says. Those of linear gold(I) were 11 to 38% too small, and those of square-planar gold(III) up to 1.9 mm/s off, most of all where the measured one is near zero.", "At Ca, Ag, Sn1, Sn2 and Sn3, a coarser mesh of k-points may change the gradient by up to a quarter, or by 0.04 × 10²¹ V/m² where it is small."]}, "run_times": {"this_property": ["r²SCAN single point with electric field gradients (10 atoms, 1,620 k-points): 6.0 min on 4 vCPUs (Intel Xeon).", "r²SCAN single point with electric field gradients on a coarser k-mesh as a check (10 atoms, 768 k-points): 1.7 min on 4 vCPUs (Intel Xeon).", "r²SCAN single point (10 atoms, 384 k-points): 35 s on 4 vCPUs (AMD EPYC).", "Together these used 33 vCPU-minutes."]}}